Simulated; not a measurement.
{"property": "formation energy and charge levels of a defect in a 2D semiconductor or insulator", "host": "monolayer WSi₂N₄ (MoSi₂N₄ type (α₁))", "formula": "WSi2N4", "defect": "Mo on a site of W", "symbol": "Mo_W", "series": ["Atoms on a site of W, in monolayer WSi₂N₄, with what is put in changing", "Monolayers with Mo on the site of a cation, with the host changing"], "method": "Plane-wave PAW DFT in our DFT code, on a free-standing monolayer that repeats only in its plane, with no symmetry and no vibrations. r²SCAN+rVV10 made 51 rough relaxations in a cell of 112 sites at one k-point, from different sites, remade bonds, random moves and net spins, and from the lowest neutral shapes among 120 relaxations in a learned potential. The search had no starts from the learned potential PET-MAD. In 3,051 other cases its starts gave a neutral form over 0.1 eV (4% of a typical gap) below the other first starts' in 1.0%, and such a form of another defect in 2.4%. That test covered only neutral states. r²SCAN+rVV10 relaxed the lowest few at each charge in the main cell of 252 sites at Γ, and HSE06, which has no dispersion here, relaxed the lowest few of those, and each charge's shape at the next. r²SCAN+rVV10 also tried HSE06's lowest. rev-vdW-DF2 relaxed only r²SCAN+rVV10's lowest, or failing that HSE06's. Each of these three functionals has its own lattice, which is held. Forces were brought under 0.025 eV/Å. The charges from −2 to +2 were tried. The screened hybrid is a single point on HSE06's structure. It is r²SCAN with a share of exact exchange that follows the sheet's calculated screening, from 11% at short range to 100% at long range. Spin–orbit coupling is only in the values that name it, which are single points with any moment along the normal. Each listed charge's lowest state in the main cell was tested by our DFT code's search for lower electronic states. A charged cell is corrected to a lone defect by our own form of the dielectric-slab correction (after Komsa and others, Phys. Rev. X 4, 031044), with r²SCAN+rVV10's static polarisabilities and the far atoms' potentials.", "lab_check_and_known_error": "This kind missed its lab check for levels, sites and ionisation energies, and passed it for the type of doping. The levels were measured by tunnelling in Mo and W dichalcogenides on substrates, while these sheets are free, and are themselves uncertain by 0.1 to 0.35 eV. With spin–orbit shifts added, HSE06's one-electron levels missed 21 measured depths by 0.30 eV on average (14% of the gap, against a mark of 10%), mostly by being shallower, and ordered 87% of clearly different pairs rightly. Its charge transition levels missed 12 by 0.29 eV (15%), the screened hybrid's by 0.27 (14%), and both ordered only 55% rightly. HSE06 had the measured type of doping in 24 of 26 cases, and the site, shape or spin in 10 of 14, some of them measured on thicker crystals, and two hosts' ionisation energies missed by 3% on average. Before doubtful measurements were set aside those were 25 of 29, 10 of 15 and, for three hosts, 6%. No formation energy was checked against a measurement. In r²SCAN+rVV10, and mostly in Mo and W dichalcogenides, a cell about twice as large moved formation energies and levels by 0.02 eV on average (under 1% of the mean energy or gap), though a shallow carrier's can move by 0.2. In that functional VASP repeated 49 formation energies to 0.02 eV on average (0.7% of their mean size), and 99 levels to under 0.01 eV (0.3% of the gap). In 59 cases from across this kind, a search with three times the starts found an HSE06 state that was over 0.1 eV lower (4% of a typical gap) at 10 of 195 charges, by up to 0.85 eV, though at none in a Mo or W dichalcogenide.", "definitions": "A defect counts as named while its guests stay near their sites and no other atom leaves its own by most of a bond. Other defects of the same atoms, such as swaps, weren't searched in full. Charge transition levels are thermodynamic, between the lowest shapes and spins found at each charge, and include the weakly screened energy of charging a sheet in vacuum. Of the band gaps, only the screened hybrid's and G₀W₀'s have that energy too, so a level just beyond another method's edge (a negative depth) can be inside a free sheet's gap. The screened hybrid's depths can be a few tenths of an eV too large, as its gap is mostly wider than G₀W₀'s and lacks spin–orbit coupling. A substrate or a dielectric would narrow the gap, and make donors and acceptors shallower. A carrier spreads over the cell if its mean weight on the outer half of the atoms is over 60% of that on all. A charge that is only such a carrier isn't counted, and a method that doesn't hold a charge has no value for its levels. A defect that is positive at mid-gap acts as a donor, and one that is negative as an acceptor, while a neutral one may still be a deep trap. There two charges are given where a level lies within 0.1 eV, and a neutral defect's spread carrier counts as given up. The screening length is 2π times the in-plane polarisability. One-electron levels are Kohn–Sham eigenvalues above that method's valence band, aligned by the far atoms with no charge correction. They're among the ten bands on either side of the last filled one, less those that spread over the cell. Without spin or spin–orbit coupling each holds two electrons. HSE06's solid reservoirs have r²SCAN+rVV10's cells, which are scaled to its own minimum unless they hold layers, chains or molecules. In a limit that is rich in one of the host's elements, the monolayer sets the other's, and no further compound is considered. A method in which the monolayer is unstable against its elements has no such limits. Heights count from the bent sheet, and nearest atoms are in Å from the defect's middle, with z along the normal. Moments are Hirshfeld's. A small v is a vacancy.", "notes": ["At the charge +2, r²SCAN+rVV10 didn't hold a further hole at the defect.", "At the charge +1, r²SCAN+rVV10 didn't hold a further hole at the defect.", "At the charge -1, r²SCAN+rVV10 didn't hold a further electron at the defect.", "At the charge -2, r²SCAN+rVV10 didn't hold a further electron at the defect."], "host_values": {"lattice_constants_Å": {"HSE06": [2.889], "r²SCAN+rVV10": [2.892], "rev-vdW-DF2": [2.907]}, "bonds_in_HSE06_Å": {"Si–N": [1.73, 1.74], "W–N": [2.08]}, "band_gap_eV": {"HSE06": 2.64, "screened hybrid": 3.26, "r²SCAN+rVV10": 2.24, "rev-vdW-DF2": 2.08, "r²SCAN+rVV10 with spin–orbit coupling": 2.23, "G₀W₀ from r²SCAN, on HSE06's structure": 3.07}, "valence_band_from_the_vacuum_eV": {"HSE06": -5.48, "screened hybrid": -5.79, "r²SCAN+rVV10": -5.22, "rev-vdW-DF2": -5.35, "r²SCAN+rVV10 with spin–orbit coupling": -5.22}, "static_screening_length_in_r²SCAN+rVV10_Å": 46.8, "formation_energy_eV_per_formula_unit": {"HSE06": -7.08, "r²SCAN+rVV10": -7.95, "rev-vdW-DF2": -7.24}}, "formation_energy_when_neutral_eV": {"from bcc Mo and bcc W": {"HSE06": 0.02, "r²SCAN+rVV10": 0.0, "rev-vdW-DF2": 0.02}}, "charge_with_the_Fermi_level_at_mid_gap": {"HSE06": "0", "screened hybrid": "0", "r²SCAN+rVV10": "0", "rev-vdW-DF2": "0"}, "charges_stable_within_the_gap": {"HSE06": [0], "screened hybrid": [0]}, "charge_transition_levels": [], "agreement_of_the_methods": "HSE06, r²SCAN+rVV10 and rev-vdW-DF2 all put the formation energy from the elements within 0.15 eV of zero. HSE06, screened hybrid, r²SCAN+rVV10 and rev-vdW-DF2 agree on its charge at mid-gap.", "states": [{"charge": 0, "method": "HSE06", "net_spin_μB": 0, "structure": "One Mo lies on a site of W, with 6 N at 2.09 Å and 6 W at 2.89 Å.", "Bader_charges_e": ["Mo +1.70"], "one_electron_levels_in_the_gap_eV": {"HSE06": [], "r²SCAN+rVV10 with spin–orbit coupling": []}, "nearest_atoms": ["Mo 0.00 0.00 0.00", "N 0.00 1.68 1.24", "N 0.00 1.68 -1.24", "N 1.45 -0.84 1.24", "N -1.45 -0.84 1.24", "N -1.45 -0.84 -1.24", "N 1.45 -0.84 -1.24", "W -1.44 2.50 0.00", "W 1.45 -2.50 0.00", "W 2.89 -0.01 0.00", "W 1.44 2.50 0.00", "W -2.89 -0.01 0.00", "W -1.45 -2.50 0.00"]}], "run_times": ["r²SCAN+rVV10 single point in our DFT code (112 atoms): 21 s on 4 vCPUs (AMD EPYC).", "r²SCAN+rVV10 rough relaxations of the search, up to eight in turn, in our DFT code, 13 runs (112 atoms): 79 to 9,018 s each on 4 vCPUs (AMD EPYC 9755).", "relaxations with a learned potential, and not DFT (112 atoms): 6 s on one shared H100.", "r²SCAN+rVV10 single point in our DFT code, 3 runs (252 atoms): 49 to 171 s each on 16 vCPUs (AMD EPYC, AMD EPYC 9755).", "r²SCAN+rVV10 relaxation in our DFT code, 5 runs (252 atoms): 126 to 336 s each on 16 vCPUs (AMD EPYC 9755, Intel Xeon 6975P-C).", "HSE06 single point in our DFT code (252 atoms): 15 s on one H200.", "HSE06 relaxation in our DFT code (252 atoms): 33 s on one H100.", "HSE06 search for a lower electronic state in our DFT code (252 atoms): 76 s on one H100.", "r²SCAN+rVV10 search for a lower electronic state in our DFT code (252 atoms): 551 s on 16 vCPUs (AMD EPYC 9755).", "screened hybrid single point in our DFT code (252 atoms): 31 s on one H200.", "screened hybrid single point with a search for a lower electronic state in our DFT code (252 atoms): 58 s on one H100.", "rev-vdW-DF2 single point in our DFT code (252 atoms): 57 s on 16 vCPUs (AMD EPYC).", "rev-vdW-DF2 relaxation with a search for a lower electronic state in our DFT code (252 atoms): 165 s on 16 vCPUs (AMD EPYC 9755).", "r²SCAN+rVV10 spin–orbit single point in our DFT code (252 atoms): 18 s on one H200.", "r²SCAN+rVV10 spin–orbit single point with a search for a lower electronic state in our DFT code (252 atoms): 26 s on one H100."]}